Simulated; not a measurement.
{"formula": "SrMg9Al2", "space_group": "I4_1/amd", "property": "surface energy and work function", "of": {"face": "(1 0 1)", "termination": "half a plane of Al, with 2 Mg at 0.40 Å beneath it as cut"}, "method": {"name": "r²SCAN on a slab", "program": "dft", "known_error": "In our r²SCAN tests, work functions were 0.2 eV too low on average and up to 0.7 (37 faces of 16 crystals), and five elements' mean surface energies within 21% of measurement; compounds' are untested."}, "notes": ["The surface stress is rough: in our test on one face of a metal, it went from 0.8 to 1.9 N/m with the mesh and the thickness.", "The cut leaves half of one plane on each side, and a face that ends in a whole plane can have very different values.", "The slab is bare and stoichiometric. A learned potential (PET-OMat) chose its cut and starting positions, from which r²SCAN relaxed it. A reconstruction may have been missed, and no other thickness was tried."], "structure": {"origin_choice": 2, "cell": {"a": 12.123, "c": 7.771}, "sites": [["Sr", "4a", 0, 0.75, 0.125], ["Mg", "4b", 0, 0.25, 0.375], ["Mg", "32i", 0.1233, 0.049, 0.1848], ["Al", "8d", 0, 0, 0.5]], "relaxed_in": "r²SCAN", "starting_structure": "a calculated one from the Alexandria database", "slab": {"atoms": 96, "thickness_A": 13.1, "surface_cell": {"a": 9.41, "b": 18.82, "gamma": 99.8}}}, "values": {"surface_energy_J_per_m2": 0.8, "work_function_eV": 3.54, "tensile_surface_stress_averaged_over_directions_N_per_m": 0.8, "outer_atoms_move_out_from_slab_middle_A": {"Al": -0.09}}, "ground_state": {"method": "r²SCAN", "program": "dft", "energy_above_hull_meV_per_atom": 18, "magnetic_order": "none"}, "notes_on_the_results": {"notes": ["The cut breaks 18.3 Mg–Mg (3.03 to 3.23 Å), 16.0 Sr–Mg (3.74 to 3.95 Å) and 5.7 Mg–Al (2.93 to 3.18 Å) bonds per nm², for the two new faces together.", "Another cut of this face gives 0.73 J/m², as the mean of its two sides.", "Another cut of this face gives 0.72 J/m², as the mean of its two sides."]}, "run_times": {"this_property": ["The learned potential PET-OMat, first guess at the structure, which DFT may not use (24 atoms): 11 s on 4 vCPUs (AMD EPYC).", "The learned potential PET-OMat, screening and relaxations of candidate slabs, 3 runs (at most 112 atoms): from 2.1 min (1 face) to 7.7 min (13 faces) on 16 vCPUs (AMD EPYC), summing to 12 min.", "r²SCAN relaxation in a fixed cell, 7 runs (cell with vacuum): from 58 s (48 atoms, 16 k-points, 4 steps) to 5.2 min (96 atoms, 15 k-points, 5 steps) on 16 vCPUs (Intel Xeon), summing to 17 min.", "r²SCAN single point, 12 runs: from 48 s (24 atoms, 385 k-points) to 5.4 min (96 atoms, 28 k-points, cell with vacuum) on 16 vCPUs, summing to 29 min.", "Together these used 15 vCPU-hours.", "These runs were for 7 cuts of its faces together."]}}